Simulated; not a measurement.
{"formula": "K2ZnSn2Se6", "space_group": "P4/ncc", "property": "relaxed structure and ground state", "method": {"name": "rev-vdW-DF2", "program": "VASP 6.6.1", "in_general": "The crystal is relaxed with density functional theory in VASP, a plane-wave PAW code, using rev-vdW-DF2, a nonlocal van der Waals functional, with spin. DFT starts from a learned potential's guess (PET-MAD or PET-OMat) where that lies near the starting structure, and from the starting structure too where the guess goes far. A few collinear magnetic orders are tried wherever a moment survives, and the relaxation keeps the starting symmetry unless such an order lowers it. All this is at 0 K, for perfectly ordered crystals, without zero-point energy, spin–orbit coupling or a Hubbard U. VASP gives the energies, forces and stresses, and our own optimiser moves the atoms and the cell, with the stress corrected for the finite cutoff."}, "values": {"volume_Å3_per_atom": 29.83, "density_g_per_cm3": 4.33, "formation_energy_eV_per_atom": -0.717, "band_gap_eV": 1.35, "least_direct_gap_eV": 1.42, "magnetic_order": "none"}, "structure": {"origin_choice": 2, "cell": {"a": 8.165, "c": 19.688}, "sites": [["K", "4c", 0.25, 0.25, 0.0253], ["K", "4c", 0.25, 0.25, 0.3237], ["Zn", "4b", 0.75, 0.25, 0], ["Sn", "8e", 0.75, 0.25, 0.1612], ["Se", "8f", 0.0818, 0.9182, 0.25], ["Se", "16g", 0.0673, 0.5912, 0.0803]], "relaxed_in": "rev-vdW-DF2", "starting_structure": "a measured one from the Crystallography Open Database", "before_relaxation": {"space_group": "P4/ncc", "origin_choice": 2, "cell": {"a": 8.151, "c": 19.57}, "sites": [["K", "4c", 0.25, 0.25, 0.0252], ["K", "4c", 0.25, 0.25, 0.3234], ["Zn", "4b", 0.75, 0.25, 0], ["Sn", "8e", 0.75, 0.25, 0.1617], ["Se", "8f", 0.0853, 0.9147, 0.25], ["Se", "16g", 0.0711, 0.5924, 0.0815]]}}, "measured": ["Measured at an unlisted temperature: a = 8.151 Å and c = 19.570 Å (Zhou et al., Dalton Transactions, 2016; COD 7038846). The relaxed volume is 0.9% larger. In the measured cell, the relaxed fractional coordinates put every atom within 0.04 Å of its measured place."], "notes_on_the_results": {"notes": ["Relaxed K₂ZnSn₂Se₆: space group P4/ncc, 44 atoms in the primitive cell, 29.83 Å³ per atom, 4.33 g/cm³", "Neighbours: K1 has 8 Se (4 at 3.34 and 4 at 3.57 Å). K2 has 8 Se (4 at 3.37 and 4 at 3.46 Å). Zn has 4 Se at 2.53 Å [ZnSe₄ tetrahedron, angles 103 to 113°]. Sn has 4 Se (2 at 2.54 and 2 at 2.61 Å) [SnSe₄ tetrahedron, angles 96 to 117°]. Se1 has 2 Sn at 2.61 Å (84° apart) and 2 K at 3.37 Å. Se2 has 1 Zn at 2.53 Å, 1 Sn at 2.54 Å (Zn–Se–Sn 78°) and 3 K (1 at 3.34, 1 at 3.46 and 1 at 3.57 Å). The shortest Zn–Sn distance is 3.17 Å, Sn–Sn 3.50 Å and K–K 3.97 Å.", "Formation energy: −0.717 eV per atom, from bcc K (space group Im-3m), hcp Zn (space group P6_3/mmc), grey Sn (space group Fd-3m) and trigonal Se (space group P3_121).", "Magnetism: no moments survive from a start with parallel spins.", "Band gap (rev-vdW-DF2): 1.35 eV, indirect, from a point near k = (0.23, 0.23, 0) to Γ. At their nearest, the two edges' k-points lie 0.25 Å⁻¹ apart. The least direct gap is 1.42 eV, at Γ. Here k is in the reciprocal axes of the conventional cell."]}, "run_times": {"this_calculation": ["The learned potential PET-MAD, first guess at the structure, which DFT may not use (44 atoms): 12 s on 4 vCPUs (Intel Xeon).", "VASP, rev-vdW-DF2 single point, 2 runs (44 atoms): 5.7 min (9 k-points, spin-polarised, light settings) and 6.3 min (16 k-points) on 32 vCPUs (AMD EPYC).", "The learned potential PET-OMat, finite-difference Hessian to precondition DFT's relaxation (44 atoms): 7 s on 4 vCPUs (AMD EPYC).", "VASP, rev-vdW-DF2 relaxation (44 atoms, 9 k-points, 4 steps): 11 min on 32 vCPUs (AMD EPYC).", "VASP, rev-vdW-DF2 single point with band energies (44 atoms, 8 k-points, bands at 81 k-points): 55 min on 32 vCPUs (AMD EPYC).", "Together these used 42 vCPU-hours."]}}